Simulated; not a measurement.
{"step": "Al(CH3CH(CH2)CH3)3Cl* + NiCl* → Al(CH3CH(CH2)CH3)2Cl* + Ni(CH3CH(CH2)CH3)Cl*", "abbreviations": {"CH3CH(CH2)CH3": "isobutyl, C4H9"}, "face": "NiAl(100)", "about": "Part of a network of reactions for the thermal atomic layer deposition of NiAl on itself. The slab was cut from the crystal at rev-vdW-DF2's lattice (a = 2.881 Å), and is 8.6 Å thick, with its lowest 57% of atoms held and Al outermost. In rev-vdW-DF2 its surface energy is 26% above that of the lowest face that was tried, (110), at chemical potentials midway between those of the film's equilibria with its two neighbouring solids. In rev-vdW-DF2's tests of this slab with Cl, CO and an adatom, a finer k-mesh than the energies' moved an energy of adsorption by up to 0.02 eV (1.4%), a wider cell (where the site was the same) by 0.007 eV (0.4%), and more held layers by 0.03 eV (1.9%), where the percentages are of those energies' mean size.", "method": "Plane-wave PAW DFT in our DFT code. rev-vdW-DF2 made the structures and vibrations, from starts that learned potentials proposed, and r²SCAN+rVV10, optB88-vdW and RPBE are single points on those structures. optB88-vdW is close kin to rev-vdW-DF2, so their agreement shows little, and RPBE has no dispersion, so it binds large fragments too weakly. A star marks what is adsorbed. Each fragment is alone in its cell on a clean face, where a film that grows is crowded and rough. Energies are electronic, with no zero-point energy unless they say so. The slab is Al72Ni54, with its lowest 72 atoms held, in a cell of 1.49 nm² by 30 Å, with a dipole correction. Its k-mesh is 2×2 shifted for structures and 3×3 shifted for energies, which are extrapolated from a Gaussian smearing of 0.2 eV. Each energy had a search for lower electronic states. rev-vdW-DF2's also tested for a magnet, and the other methods have spin only where it found one. Wavenumbers are with the slab held still, so by the reduced mass the stretch of a bond to one of its atoms is too low, by up to about half where that atom is much the lighter. Reactants and products are each at their lowest found, and apart, from runs that aren't among those timed here. Atoms count as bonded within 1.22 times the sum of their covalent radii plus 0.1 Å, and hollows of different stacking aren't told apart.", "search": "The learned potential PET-MAD began 18 scans and 40 guesses with the bonds half made, and refined the lowest, which it also tried at 24 other places. Another learned potential climbed from 32 copies of the lowest tops. DFT tried 3 of the lowest paths, and a lower one may exist. Moves between sites and conformers are taken to be faster than the step. One calculator jumped between all these structures, which is the likely cause of any warning on its trajectory's energy.", "known_errors": ["Against 15 barriers of small molecules on Ru, Rh, Ir and NiAl, derived from measurements (three are those of functionals that match molecular beams, one of them RPBE), the mean absolute error was 0.41 eV (46% of the mean size) in rev-vdW-DF2, 0.50 (55%) in r²SCAN+rVV10, 0.35 (39%) in optB88-vdW and 0.16 (18%) in RPBE. On average rev-vdW-DF2 put the 7 from the gas 0.56 eV (77%) too low, the 5 splittings on the surface 0.29 eV (31%) too low and the 3 recombinations 0.28 eV (22%) too high. In rev-vdW-DF2, 29 differences between them of over 0.2 eV (0.87 on average) were 58% off, and 86% had the right sign. So rev-vdW-DF2 missed our pass mark (0.2 eV and 25%, with differences under 50% off and 85% right in sign). RPBE met it. Trends between faces are barely tested. No measured case had a halogen, a precursor or a large ligand, or was on Mo or a silicide.", "In all 26 whole reactions that were checked against tabulated enthalpies (of metal halides, carbonyls and RuO₄), all four methods put the way from the gaseous precursor to the film too far uphill, by a mean 1.6 to 1.9 eV a molecule (47% to 57% of the mean size). Their spread doesn't show this error, and how it's shared among the steps is unknown.", "A random 162 steps were searched again on PET-MAD alone, about three times as hard and from another seed. In rev-vdW-DF2 its top was over 0.1 eV lower (about 14% of a typical barrier) in 24, and that much higher in 11. Only 10 of the lower ones were converged saddles that lead to the products, and those were at most 0.5 eV lower.", "As a test of the program alone, VASP made r²SCAN+rVV10 single points on the same structures for 1099 steps of smaller fragments without spin. Its barriers differed from our DFT code's by a mean 0.004 eV (0.6% of their mean size), and by at most 0.03."], "outcome": "The top is a saddle that was converged on DFT's forces, with a negative curvature along its mode. DFT relaxations from its two sides gave the structures before and after it. Those could stop at 0.05 eV/Å, so either may be a shelf and no true minimum.", "top_above_the_reactants_eV": {"rev-vdW-DF2": 0.74, "r²SCAN+rVV10": 0.66, "optB88-vdW": 0.79, "RPBE": 0.77, "range": "0.13 eV, 18% of their mean size (0.13 eV without RPBE)"}, "reaction_energy_eV": {"rev-vdW-DF2": -0.87, "r²SCAN+rVV10": -0.96, "optB88-vdW": -0.8, "RPBE": -0.63, "range": "0.33 eV, 40% of their mean size (0.16 eV without RPBE)", "signs": "agree"}, "rates": {"about": "By transition-state theory, at kT/h over the highest in free energy of the top and the two sides, with no tunnelling, diffusion or count of equivalent paths. Where two fragments meet, a constant is per site, and is to be multiplied by both coverages. The adsorbate's atoms vibrate harmonically on a rigid slab, with imaginary modes and those under 50 cm⁻¹ raised to that, which understates the entropy of what is loosely bound.", "°C": [200, 300, 400], "forward": {"rev-vdW-DF2_zero_point_change_to_the_top_eV": 0.01, "rev-vdW-DF2_prefactor_over_the_top_at_300_°C_per_s": "6.6e+12", "log10_rate_constant_per_s": {"rev-vdW-DF2": [4.8, 6.2, 7.2], "r²SCAN+rVV10": [5.6, 6.9, 7.8], "optB88-vdW": [4.2, 5.8, 6.8], "RPBE": [4.5, 6.0, 7.0], "range": [1.4, 1.1, 1.0], "range_without_RPBE": [1.4, 1.1, 1.0]}}, "backward": {"rev-vdW-DF2_zero_point_change_to_the_top_eV": 0.08, "rev-vdW-DF2_prefactor_over_the_top_at_300_°C_per_s": "6.3e+12", "log10_rate_constant_per_s": {"rev-vdW-DF2": [-5.2, -2.0, 0.2], "r²SCAN+rVV10": [-5.3, -2.2, 0.1], "optB88-vdW": [-5.0, -1.9, 0.3], "RPBE": [-3.0, -0.2, 1.7], "range": [2.3, 2.0, 1.6], "range_without_RPBE": [0.3, 0.3, 0.2]}}}, "in_rev-vdW-DF2": {"apart": {"Al(CH3CH(CH2)CH3)3Cl*": "C to 1 Al; Cl to 1 Al", "NiCl*": "Ni to 4 Al and 1 Ni; Cl to 1 Al", "Al(CH3CH(CH2)CH3)2Cl*": "Al to 1 Al; Cl to 1 Al", "Ni(CH3CH(CH2)CH3)Cl*": "Ni to 4 Al and 1 Ni; C to 1 Al; Cl to 1 Al"}, "along_the_path": {"before": {"eV_against_the_top_on_the_structures_mesh": -0.45, "parting_Al1–C2_Å": 2.01, "forming_C2–Ni42_Å": 3.85, "bonded": "Cl to 1 Al (×2); Ni to 4 Al"}, "top": {"eV_against_the_top_on_the_structures_mesh": 0.0, "parting_Al1–C2_Å": 2.4, "forming_C2–Ni42_Å": 2.18, "bonded": "Cl to 1 Al (×2); Ni to 4 Al and 1 Ni"}, "after": {"eV_against_the_top_on_the_structures_mesh": -1.13, "parting_Al1–C2_Å": 4.27, "forming_C2–Ni42_Å": 2.08, "bonded": "Al to 2 Al; C to 1 Al (×2); Cl to 1 Al (×2); Ni to 4 Al and 1 Ni"}}, "at_the_top": {"bonds_to_the_slab_Å": {"Cl41–Al(s)": [2.38], "Ni42–Al(s)": [2.37, 2.4, 2.51, 2.55], "Ni42–Ni(s)": [2.76], "Cl43–Al(s)": [2.26]}, "own_bonds_Å": {"Al1–C2": 2.4, "C2–C5": 1.53, "C5–H6": 1.18, "C5–C7": 1.53, "C5–C11": 1.53, "Al1–C15": 1.98, "C15–C18": 1.55, "C18–C20": 1.53, "C18–C24": 1.53, "Al1–C28": 1.98, "C28–C31": 1.54, "C31–C33": 1.53, "C31–C37": 1.53, "Al1–Cl41": 2.37, "C2–Ni42": 2.18, "C5–Ni42": 2.31, "H6–Ni42": 1.74, "Ni42–Cl43": 2.44}, "bader_charge_e": -2.42, "bader_charges_e": {"Al1": 2.2, "C2": -0.59, "C5": 0.04, "C7": 0.03, "C11": 0.02, "C15": -0.68, "C18": 0.09, "C20": 0.01, "C24": 0.02, "C28": -0.69, "C31": 0.09, "C33": 0.02, "C37": 0.02, "Cl41": -0.9, "Ni42": -0.96, "Cl43": -0.78}, "work_function_eV": {"clean": 4.24, "with_it": 3.77}, "d_band_centre_of_the_bonded_atoms_when_clean_eV": -1.97, "largest_move_of_a_slab_atom_Å": 0.19, "wavenumbers_cm-1": "203i 6 26 33 36 45 53 55 69 76 81 89 92 111 114 130 143 151 165 165 171 179 185 207 209 220 229 236 246 259 265 276 289 294 324 341 367 376 383 387 412 457 480 542 607 637 649 675 779 789 809 871 878 893 897 908 929 932 937 939 946 951 1001 1009 1026 1054 1088 1098 1144 1158 1162 1165 1171 1188 1190 1204 1297 1301 1303 1318 1330 1344 1346 1349 1363 1365 1373 1379 1385 1424 1429 1430 1433 1437 1439 1442 1448 1448 1451 1453 1456 1543 2119 2855 2859 2873 2878 2902 2907 2915 2915 2926 2935 2937 2941 2954 2973 2979 2983 2987 2989 2996 3000 3000 3002 3012 3014 3042 3044", "structure_Å": "Al1 0.00 0.00 3.72; C2 -0.37 -2.09 2.61; H3 -1.41 -1.74 2.73; H4 0.35 -1.47 2.04; C5 0.17 -3.26 3.42; H6 0.10 -4.28 2.84; C7 -0.60 -3.56 4.71; H8 -0.36 -2.82 5.48; H9 -1.69 -3.56 4.55; H10 -0.31 -4.55 5.10; C11 1.67 -3.17 3.70; H12 1.89 -2.38 4.43; H13 2.05 -4.12 4.10; H14 2.25 -2.95 2.78; C15 -1.05 0.04 5.40; H16 -0.79 -0.89 5.92; H17 -0.58 0.84 6.01; C18 -2.59 0.23 5.45; H19 -2.93 -0.15 6.43; C20 -3.33 -0.58 4.38; H21 -3.09 -1.65 4.43; H22 -3.08 -0.22 3.36; H23 -4.42 -0.48 4.49; C24 -3.00 1.70 5.39; H25 -2.73 2.16 4.42; H26 -2.51 2.28 6.18; H27 -4.09 1.81 5.51; C28 1.94 0.34 3.53; H29 2.41 -0.52 3.01; H30 2.06 1.19 2.82; C31 2.75 0.67 4.80; H32 2.51 -0.08 5.59; C33 4.25 0.58 4.53; H34 4.54 -0.43 4.18; H35 4.54 1.29 3.74; H36 4.85 0.81 5.43; C37 2.38 2.06 5.33; H38 2.93 2.29 6.26; H39 2.65 2.82 4.58; H40 1.31 2.15 5.54; Cl41 -0.97 1.74 2.43; Ni42 -0.74 -3.85 1.38; Cl43 -2.99 -4.15 2.29; Al(s) -0.80 2.07 0.09; Ni(s) -0.86 -4.00 -1.38; Al(s) -2.90 -4.01 0.03; Al(s) -0.82 -1.94 -0.02; Al(s) 1.21 -4.01 -0.02; Al(s) -0.77 -5.99 0.09"}}, "notes": ["Whatever has over nine atoms other than H is in a wider cell than the rest. Each energy is taken against its own cell's clean slab."], "run_times": ["a search for a fragment's poses with the learned potential PET-MAD (167 atoms): 2,449 s on 16 vCPUs (Intel Xeon).", "a search for a step's saddles with the learned potential PET-MAD (169 atoms): 5,449 s on 16 vCPUs (AMD EPYC).", "rev-vdW-DF2 search for a saddle and its ends in our DFT code, with the learned potential PET-MAD choosing the steps, 2 runs (169 atoms): 1,136 to 6,276 s each on 16 vCPUs (AMD EPYC, Intel Xeon).", "rev-vdW-DF2 relaxation of a slab in our DFT code (126 atoms): 69 s on 16 vCPUs (Intel Xeon).", "rev-vdW-DF2 single point on a slab in our DFT code, with a search for lower electronic states, 3 runs (126 to 169 atoms): 56 to 1,028 s each on 16 vCPUs (AMD EPYC, Intel Xeon).", "r²SCAN+rVV10 single point on a slab in our DFT code, with a search for lower electronic states, 2 runs (126 to 169 atoms): 351 to 381 s each on 16 vCPUs (AMD EPYC).", "optB88-vdW single point on a slab in our DFT code, with a search for lower electronic states, 2 runs (126 to 169 atoms): 102 to 435 s each on 16 vCPUs (AMD EPYC, Intel Xeon).", "RPBE single point on a slab in our DFT code, with a search for lower electronic states, 2 runs (126 to 169 atoms): 76 to 89 s each on 16 vCPUs (AMD EPYC).", "searches for saddles and their ends with a learned potential, and not DFT (169 atoms): 15 s on one shared H100.", "rev-vdW-DF2 force constants of an adsorbate by finite differences in our DFT code, 8 runs (169 atoms): 816 to 2,296 s each on 16 vCPUs (AMD EPYC, Intel Xeon)."]}